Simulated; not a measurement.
{"formula": "MoRu3", "space_group": "P6_3/mmc", "property": "surface energy and work function", "of": {"face": "(1 0 -1 1)", "termination": "2 Ru, with MoRu at 1.06 Å beneath it as cut"}, "method": {"name": "r²SCAN on a slab", "program": "dft", "known_error": "In our r²SCAN tests, work functions were 0.2 eV too low on average and up to 0.7 (37 faces of 16 crystals), and five elements' mean surface energies within 21% of measurement; compounds' are untested."}, "notes": ["The surface stress is rough: in our test on one face of a metal, it went from 0.8 to 1.9 N/m with the mesh and the thickness.", "The cut breaks 28.6 Mo–Ru (2.68 to 2.73 Å) and 28.6 Ru–Ru (2.68 to 2.73 Å) bonds per nm², for the two new faces together.", "The slab is bare and stoichiometric. A learned potential (PET-OMat) chose its cut and starting positions, from which r²SCAN relaxed it. A reconstruction may have been missed, and no other thickness was tried."], "structure": {"cell": {"a": 5.462, "c": 4.325}, "sites": [["Mo", "2c", "1/3", "2/3", 0.25], ["Ru", "6h", 0.8333, 0.6666, 0.25]], "relaxed_in": "r²SCAN", "starting_structure": "a calculated one from the Materials Project", "slab": {"atoms": 32, "thickness_A": 12.8, "surface_cell": {"a": 5.46, "b": 6.97, "gamma": 66.9}}}, "values": {"surface_energy_J_per_m2": 3.07, "work_function_eV": 4.42, "tensile_surface_stress_averaged_over_directions_N_per_m": 3.4, "outer_atoms_move_out_from_slab_middle_A": {"Ru": -0.14}}, "ground_state": {"method": "r²SCAN", "program": "dft", "energy_above_hull_meV_per_atom": 0, "magnetic_order": "none"}, "notes_on_the_results": {"notes": ["Another cut of this face gives 3.07 J/m²."]}, "run_times": {"this_property": ["The learned potential PET-OMat, first guess at the structure, which DFT may not use (8 atoms): 7 s on 4 vCPUs (Intel Xeon).", "The learned potential PET-OMat, screening and relaxations of candidate slabs, 3 runs (at most 112 atoms): from 26 s (1 face) to 71 s (12 faces) on 16 vCPUs (Intel Xeon), summing to 2.1 min.", "r²SCAN relaxation in a fixed cell, 2 runs (24 atoms, cell with vacuum): 53 s (63 k-points, 5 steps) and 2.7 min (49 k-points, 7 steps) on 4 vCPUs.", "r²SCAN relaxation in a fixed cell, 2 runs (32 atoms, 49 k-points, cell with vacuum): 40 s (6 steps) and 48 s (7 steps) on 16 vCPUs (AMD EPYC).", "r²SCAN single point, 5 runs: from 7 s (8 atoms, 1,500 k-points) to 2.1 min (24 atoms, 130 k-points, cell with vacuum) on 4 vCPUs, summing to 4.3 min.", "r²SCAN single point, 2 runs (32 atoms, 100 k-points, cell with vacuum): 35 to 49 s each on 16 vCPUs (AMD EPYC).", "Together these used 1.9 vCPU-hours.", "These runs were for 4 cuts of its faces together."]}}